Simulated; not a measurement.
{"title": "HF breaking the Si–O back bond of (*O)₃SiF, with NH₃ as the proton's relay, on amorphous SiO₂ with 4.1 F per nm², at site 1", "sort": "cleavage of a back bond", "process": "chemical etching, by neutral molecules or atoms in a vacuum, with no ions, light or solvent", "equation": "(*O)₃SiF + HF(g) + NH₃(g) → (*O)₂SiF₂ + *OH + NH₃(g)", "notation": "A star marks an atom that is bound to the rest of the solid, a dot a dangling bond, and (g) one molecule or atom in the gas.", "surface": "amorphous SiO₂ with 4.1 F per nm². The values are those of this slab's site 1 alone, and a glass's other sites can differ widely, even with the same formula.", "molecules": ["HF, hydrogen fluoride", "NH₃, ammonia"], "series": [{"series": "A molecule breaks one of a surface atom's bonds (the etchant: HF; the surface: amorphous SiO₂ with 4.1 F per nm²; the site: 1; the bond: to *O (a back bond); the atom's end groups: F; the atom's bonds to the solid: 3)", "what_changes": "the proton's relay", "here": "NH₃"}, {"series": "A molecule breaks one of a surface atom's bonds (the etchant: HF; the proton's relay: NH₃; the atom's end groups: F; the atom's bonds to the solid: 3; the kind of bond: one to the solid)", "what_changes": "the surface and its site, and where an atom has unlike bonds the one that breaks", "here": "amorphous SiO₂ with 4.1 F per nm²; site 1; (*O)₃SiF; bond to *O (a back bond)"}, {"series": "A molecule breaks one of a surface atom's bonds (the etchant: HF; the proton's relay: NH₃; the surface: amorphous SiO₂ with 4.1 F per nm²; the site: 1; the atom's end groups at first: F; the kind of bond: one to the solid; the earlier steps' gas: HF)", "what_changes": "the number of earlier steps on that atom", "here": "0, (*O)₃SiF, bond to *O (a back bond)"}], "method": {"slab": "The slab was cut from a glass that the learned potential PET-MAD-S 1.6 quenched from the melt, and that r²SCAN+rVV10 relaxed to zero stress. Its lower part is held, and the cut bonds there are capped with H or OH. That potential chose which silanols to condense, and annealed the top, and r²SCAN+rVV10 then chose among several forms. F took the place of every silanol's OH, and one Si bears two. For this record DFT relaxed all but the 34 held atoms of the slab's 95 (Si₂₉H₆O₅₄F₆), in a periodic cell of 12.05 by 12.04 Å at 91° (1.45 nm²) that is 25 Å high. The cell's sides and the held atoms' places were set beforehand, with our DFT code, another plane-wave PAW code.", "dft": "Plane-wave PAW DFT in VASP 6.6.1, with a cutoff of 500 eV, the Γ point alone, Gaussian smearing of 0.01 eV and a dipole correction. Each gas is one molecule in a box, at the same cutoff. The PAW datasets are VASP's F_GW_new, H_GW, N_GW_new, O_GW_new and Si, whose projectors are applied in real space on slabs. Structures were converged on r²SCAN+rVV10's own forces, to 0.03 eV/Å unless a doubt says otherwise, by our optimiser, in which a learned potential only chooses the next point. Each energy is then a single point from a fresh start, with its total moment held at a whole number. Where a closed shell on a slab had orbitals that polarise easily, or a narrow gap, a start with opposed moments was tried too, and a triplet if that won, if the gap was narrow or, in r²SCAN+rVV10, if one atom had filled and empty levels close together. A molecule with a small gap was tried at other total moments. Other methods began from r²SCAN+rVV10's moments, and on a slab kept an open shell's total. The lowest state is given, and that search can miss a lower one. The values in HSE06-D3(BJ), rev-vdW-DF2 and RPBE are such single points on r²SCAN+rVV10's structures, and not those methods' own minima or saddles. RPBE has no dispersion term, so can put a state that dispersion binds, as it does a large adsorbed molecule, far too high. Short launches in RPBE start each run, seed its spins, and print the charges of r²SCAN+rVV10's orbitals, which they then hold still. Their energies and forces, of which VASP can warn, aren't used. HSE06's exact exchange is on VASP's coarser grid (PRECFOCK = Fast), which by an estimate puts about 1% of such cases off by 0.02 to 0.05 eV, or over 10% of a small value.", "search": "Paths were searched with the potential PET-MAD (PET-MAD-S 1.6, learned from r²SCAN without spin), with D3(BJ) added. From 3 choices of reacting atoms it relaxed 179 poses with the bonds half made, tried to climb from 26 of them to saddles, and drove the bonds from 16 other starts, and found 35 paths, repeats included. 7 of the lowest paths were then tried in DFT. The record gives one that runs downhill from the gas if there is one, and otherwise the lowest, preferring those without side reactions. Each saddle has a negative curvature in DFT, and was followed down on both sides. A lower path, or another reaction altogether, may exist. Any barrier between the gas and the path's start wasn't searched for in DFT. Beside those counts, a second search from 40 new starts, with another learned potential, offered DFT two further paths. The path that is given came from it. The lowest product was also sought by a second search, from new starts. Adsorbed forms were then sought again, by 234 relaxations on PET-MAD, this time also keeping those in which a proton passes to a base. DFT relaxed none of the new forms.", "clusters": "A value “on a cluster” is the slab's in HSE06-D3(BJ), plus the named method's less HSE06-D3(BJ)'s on H9F2NO3Si2, which is cut from each structure around the reacting atoms, with H on its 5 cut bonds. A gas is its own cluster. Those runs are PySCF's, all-electron and scalar-relativistic (X2C), with density fitting and no counterpoise correction. The functionals are in x2c-TZVPPall with added diffuse functions, and the VV10 and rVV10 terms are evaluated on densities that were converged without them. CCSD(T) is on restricted Hartree–Fock orbitals in x2c-TZVPPall, with a frozen core, and without the empty natural orbitals that MP2 and HSE06 hardly fill. MP2 adds those orbitals and the step to x2c-QZVPPall with diffuse functions, without extrapolating. Whatever the cluster leaves out, such as most of a molecule's binding by dispersion, stays the hybrid's. As a test of the cut, the change from r²SCAN+rVV10 to HSE06-D3(BJ) in the barrier differs by 0.10 eV between cluster and slab, or 21% of that value. In six steps of deposition, ωB97M-V's values on a cluster lay a mean 0.07 eV (6%) from its values on the whole slab in our DFT code, mostly binding more, and 0.19 eV (25%) for one adsorption.", "zero_point_terms": "They are harmonic, from the vibrations of 12 atoms at and around the reacting bonds, with all the others held. DFT's are from central differences of 0.03 Å, which soften the turning of an X–H, so that a free H₂'s or HF's reads up to about 200i cm⁻¹. "}, "known_errors": ["Where 17 saddles from the same search were set against experiments, mostly for small molecules on silicon and metals, r²SCAN+rVV10's energy from the gas was off by 0.38 eV on average (70% of their mean size), and too low in 16. Against seven measured activation energies of eliminations from silanes, halodisilanes and germanes in the gas, r²SCAN+rVV10 with zero-point terms was off by 0.18 eV on average (8%), and missed our mark on the changes between like reactions (0.28 eV off, or about 100% of their mean size). On those molecules ωB97M-V (7%) and CCSD(T) (5%) met our marks. The highest step of one atom's removal didn't predict the measured activation energies of eight whole etches of Si and SiO₂, and missed our mark. Three of those, all by halogens or their atoms, had a stage for which no path to a stable product was found, and the other five were off by 0.8 eV on average (about 80%). These checks, and any counts of repeated searches, are from calculations in our DFT code, another code. The quickest 26 of 28 steps that were searched afresh in both codes had the same sort of outcome, though in one a search found only a part of the path. Their r²SCAN+rVV10 barriers and other energies differed by a mean 0.018 eV (under 2%), and by at most 0.05 eV but for two reaction energies (0.13 and 0.28 eV), whose searches probably found different products. The other 2 weren't compared.", "In a random 44 steps with a whole barrier, a harder search from another seed moved that by a mean 0.04 eV (3%), and lowered no highest saddle by over 0.05 eV, but in two it found only a barrier 0.3 or 0.5 eV (5 or 48%) higher. Of eight with a partial or stray path, it lowered one by 1.05 eV (75% of those barriers' mean). Of 11 with no barrier, it gave a saddle in one. ", "Energies are electronic ones, extrapolated to no smearing, with no zero-point, thermal or entropy terms and no spin–orbit coupling. They hold for this slab and coverage, and the slab's size wasn't varied for this case.", "A lower adsorbed form may still lie nearby. "], "reacting_bonds": {"mechanism_searched": "The reacting Si atom gains F, and the O atom from which it parts gains H. The proton goes by way of NH₃, which takes it and gives up one of its own.", "site_and_mechanism": "by a relay", "bonds_to_form": ["Si74–F96", "N98–H97", "O63–H99"], "bonds_to_break": ["F96–H97", "N98–H99", "Si74–O63"]}, "outcome": "Two saddles were found on the path. The step's largest rise is from the path's end to the products apart.", "values": [{"quantity": "barrier", "definition": "The energy of saddle 1 less that of the path's start. It's the path's largest rise from a minimum to a later saddle. Each method takes its own largest such value, among the sound states that it calculated, so in CCSD(T) on a cluster, HSE06-D3(BJ) and ωB97M-V on a cluster it's from the path's start to saddle 2.", "eV": {"r²SCAN+rVV10": 0.46, "CCSD(T) on a cluster": 0.43, "HSE06-D3(BJ)": 0.41, "rev-vdW-DF2": 0.41, "RPBE": 0.15, "ωB97M-V on a cluster": 0.39}, "agreement": "The slab's 3 methods with dispersion span 0.05 eV, or 11% of r²SCAN+rVV10's value.", "zero_point_term_to_add_eV": {"r²SCAN+rVV10": -0.02}}, {"quantity": "saddle's energy from the gas", "definition": "The energy of saddle 1 less that of the reactants apart. It's negative where the saddle lies below the gas's level. Each method takes its own largest such value, among the sound states that it calculated, so in CCSD(T) on a cluster, HSE06-D3(BJ) and ωB97M-V on a cluster it's from the reactants apart to saddle 2.", "eV": {"r²SCAN+rVV10": -0.95, "CCSD(T) on a cluster": -0.65, "HSE06-D3(BJ)": -0.81, "rev-vdW-DF2": -0.86, "RPBE": -0.08, "ωB97M-V on a cluster": -0.78}, "agreement": "The slab's 3 methods with dispersion agree on the sign, and span 0.14 eV, or 15% of r²SCAN+rVV10's value. RPBE, without dispersion, has the same sign as r²SCAN+rVV10.", "zero_point_term_to_add_eV": {"r²SCAN+rVV10": 0.14}}, {"quantity": "reverse barrier", "definition": "The energy of saddle 1 less that of the path's end. It's the largest such rise on the way back from the path's end. Each method takes its own largest such value, among the sound states that it calculated, so in CCSD(T) on a cluster, HSE06-D3(BJ) and ωB97M-V on a cluster it's from the path's end to saddle 2.", "eV": {"r²SCAN+rVV10": 1.12, "CCSD(T) on a cluster": 1.27, "HSE06-D3(BJ)": 1.22, "rev-vdW-DF2": 1.15, "RPBE": 1.52, "ωB97M-V on a cluster": 1.17}, "agreement": "The slab's 3 methods with dispersion span 0.10 eV, or 9% of r²SCAN+rVV10's value.", "zero_point_term_to_add_eV": {"r²SCAN+rVV10": -0.02}}, {"quantity": "largest rise", "definition": "Each method's own largest rise from one state to a later one, between the reactants and the products, among the states that it calculated. In r²SCAN+rVV10 it's from the path's end to the products apart.", "eV": {"r²SCAN+rVV10": 0.84, "CCSD(T) on a cluster": 0.75, "HSE06-D3(BJ)": 0.84, "rev-vdW-DF2": 0.83, "RPBE": 0.37, "ωB97M-V on a cluster": 0.76}, "agreement": "The slab's 3 methods with dispersion span 0.01 eV, or 1% of r²SCAN+rVV10's value.", "zero_point_term_to_add_eV": {"r²SCAN+rVV10": -0.09}}, {"quantity": "adsorption energy", "definition": "The energy of the path's start less that of the reactants apart. It's negative where the gas binds, before it reacts. Only places near the reacting sites were searched.", "eV": {"r²SCAN+rVV10": -1.41, "CCSD(T) on a cluster": -1.08, "HSE06-D3(BJ)": -1.22, "rev-vdW-DF2": -1.27, "RPBE": -0.23, "ωB97M-V on a cluster": -1.17}, "agreement": "The slab's 3 methods with dispersion agree on the sign, and span 0.19 eV, or 13% of r²SCAN+rVV10's value. RPBE, without dispersion, has the same sign as r²SCAN+rVV10.", "zero_point_term_to_add_eV": {"r²SCAN+rVV10": 0.15}}, {"quantity": "reaction energy", "definition": "The energy of the products apart less that of the reactants apart. It's negative where the step releases energy. The surface after was relaxed from this path's end, and may not be in its lowest form.", "eV": {"r²SCAN+rVV10": -1.23, "CCSD(T) on a cluster": -1.17, "HSE06-D3(BJ)": -1.19, "rev-vdW-DF2": -1.18, "RPBE": -1.23, "ωB97M-V on a cluster": -1.19}, "agreement": "The slab's 3 methods with dispersion agree on the sign, and span 0.05 eV, or 4% of r²SCAN+rVV10's value. RPBE, without dispersion, has the same sign as r²SCAN+rVV10.", "zero_point_term_to_add_eV": {"r²SCAN+rVV10": 0.08}}, {"quantity": "reaction energy to the lowest product found", "definition": "The same equation's energy, to the lowest product of a separate search over sites and conformers, which a learned potential proposed and DFT relaxed. No path to that product was calculated. This case's series take this value. Its route or site: by a relay. In it Si74 is bonded to F96, F94, O77 and O63; O78 is bonded to H99 and Si71; F96 is bonded to Si74; H99 is bonded to O78.", "eV": {"r²SCAN+rVV10": -1.33, "HSE06-D3(BJ)": -1.34, "rev-vdW-DF2": -1.28, "RPBE": -1.31}, "agreement": "The slab's 3 methods with dispersion agree on the sign, and span 0.06 eV, or 5% of r²SCAN+rVV10's value. RPBE, without dispersion, has the same sign as r²SCAN+rVV10."}, {"quantity": "reaction energy before anything leaves", "definition": "The energy of the path's end less that of the reactants apart.", "eV": {"r²SCAN+rVV10": -2.07, "CCSD(T) on a cluster": -1.92, "HSE06-D3(BJ)": -2.03, "rev-vdW-DF2": -2.01, "RPBE": -1.6, "ωB97M-V on a cluster": -1.95}, "agreement": "The slab's 3 methods with dispersion agree on the sign, and span 0.06 eV, or 3% of r²SCAN+rVV10's value. RPBE, without dispersion, has the same sign as r²SCAN+rVV10.", "zero_point_term_to_add_eV": {"r²SCAN+rVV10": 0.16}}, {"quantity": "desorption energy of what leaves", "definition": "The energy of the products apart less that of the path's end. It includes the surface's relaxation afterwards, and no barrier to it was searched for.", "eV": {"r²SCAN+rVV10": 0.84, "CCSD(T) on a cluster": 0.75, "HSE06-D3(BJ)": 0.84, "rev-vdW-DF2": 0.83, "RPBE": 0.37, "ωB97M-V on a cluster": 0.76}, "agreement": "The slab's 3 methods with dispersion agree on the sign, and span 0.01 eV, or 1% of r²SCAN+rVV10's value. RPBE, without dispersion, has the same sign as r²SCAN+rVV10.", "zero_point_term_to_add_eV": {"r²SCAN+rVV10": -0.09}}], "rate_constants": {"about": "log₁₀ of rates in s⁻¹ over one saddle at one site, by harmonic transition-state theory. Each takes its method's energies, and r²SCAN+rVV10's quantum vibrations of the atoms that the zero-point terms cover, with those under 50 cm⁻¹ raised to that. The spread is that of the methods with dispersion. It isn't the whole error, since tunnelling, other paths, anharmonic motion and the other atoms' entropy are left out. None is given where a barrier is too low for the theory, or from a molecule that the method binds by under 3kT. They haven't been checked against measurements, and aren't rates of growth or etching.", "tables": [{"of": "From the path's start over saddle 1. The molecule can desorb instead, so this doesn't rank gases by how readily they react. Another stretch of the step rises by more than this barrier, so the whole step can be slower. In CCSD(T) on a cluster another of the path's rises is larger, so there the step can be slower than this.", "rates": [{"celsius": 25, "log10_per_second": {"r²SCAN+rVV10": 5.3, "CCSD(T) on a cluster": 6.4, "HSE06-D3(BJ)": 6.4, "rev-vdW-DF2": 6.2, "RPBE": null, "ωB97M-V on a cluster": 6.8}, "spread_in_decades": 1.5}, {"celsius": 250, "log10_per_second": {"r²SCAN+rVV10": 8.7, "CCSD(T) on a cluster": 9.3, "HSE06-D3(BJ)": 9.3, "rev-vdW-DF2": 9.2, "RPBE": null, "ωB97M-V on a cluster": 9.5}, "spread_in_decades": 0.8}, {"celsius": 600, "log10_per_second": {"r²SCAN+rVV10": 10.5, "CCSD(T) on a cluster": 10.8, "HSE06-D3(BJ)": 10.8, "rev-vdW-DF2": 10.8, "RPBE": null, "ωB97M-V on a cluster": 11.0}, "spread_in_decades": 0.5}]}, {"of": "Backwards from the path's end over saddle 1. The molecule can desorb instead, so this doesn't rank gases by how readily they react. In CCSD(T) on a cluster another of the path's rises is larger, so there the step can be slower than this.", "rates": [{"celsius": 25, "log10_per_second": {"r²SCAN+rVV10": -5.9, "CCSD(T) on a cluster": -7.8, "HSE06-D3(BJ)": -7.4, "rev-vdW-DF2": -6.4, "RPBE": -12.7, "ωB97M-V on a cluster": -6.5}, "spread_in_decades": 1.9}, {"celsius": 250, "log10_per_second": {"r²SCAN+rVV10": 2.1, "CCSD(T) on a cluster": 1.0, "HSE06-D3(BJ)": 1.2, "rev-vdW-DF2": 1.8, "RPBE": -1.8, "ωB97M-V on a cluster": 1.7}, "spread_in_decades": 1.1}, {"celsius": 600, "log10_per_second": {"r²SCAN+rVV10": 6.4, "CCSD(T) on a cluster": 5.7, "HSE06-D3(BJ)": 5.8, "rev-vdW-DF2": 6.2, "RPBE": 4.0, "ωB97M-V on a cluster": 6.1}, "spread_in_decades": 0.7}]}]}, "notes": ["Where two minima follow each other on the path, the saddle between them wasn't located. They can differ in conformation or in bonding."], "states": {"about": "All of these are r²SCAN+rVV10's, unless a key names another method. An atom's number is its place in the cell, and a bonded neighbour is any atom within about 1.3 times the sum of the covalent radii, which at a saddle can be a mere contact. Energies count from the surface before the step, with any arriving gas far away. An imaginary wavenumber is from DFT's curvature along a direction that the optimiser's model gave, so its size is roughly a lower limit. Stiff vibrations are the harmonic ones above 1300 cm⁻¹, of the atoms around the reacting bonds alone. A slab's gap and edges are those of the whole thin slab at its k-points, surface states and underside included, so they aren't the material's own. Where a molecule has no bound empty level, its LUMO is a state of its box. The dipole is the whole cell's, and is positive where its positive end is on top. Bader's charges are from VASP's smooth valence density, in basins that critic2 found, and in tests lay up to 0.23 e from those of our DFT code (about 6% of Si's, and 10% of H's). ", "in_order": [{"state": "the surface before the step", "is": "a minimum", "lengths_Å": {"Si74–O63": 1.64}, "bonded_neighbours_Å": {"O63": "Si48 1.62, Si74 1.64", "Si74": "F94 1.56, O77 1.61, O78 1.62, O63 1.64"}, "bader_charges_e": {"O63": -1.62, "Si74": 3.26}, "gap_eV": {"r²SCAN+rVV10": 6.49, "HSE06-D3(BJ)": 7.63}, "band_edges_from_the_vacuum_eV": {"r²SCAN+rVV10": {"highest_filled": -8.84, "lowest_empty": -2.35}, "HSE06-D3(BJ)": {"highest_filled": -9.82, "lowest_empty": -2.19}}, "dipole_e_Å": -0.9, "angles_deg": {"Si74–O63–Si48": 125}}, {"state": "the first arriving gas", "is": "a molecule of HF", "lengths_Å": {"F96–H97": 0.92}, "stiff_vibrations_per_cm": [4055], "bonded_neighbours_Å": {"F96": "H97 0.92", "H97": "F96 0.92"}, "bader_charges_e": {"F96": -0.77, "H97": 0.77}, "homo_lumo_gap_eV": {"r²SCAN+rVV10": 9.72, "HSE06-D3(BJ)": 10.73}}, {"state": "the second arriving gas", "is": "a molecule of NH₃", "lengths_Å": {"N98–H99": 1.01}, "stiff_vibrations_per_cm": [1663, 1665, 3449, 3570, 3574], "bonded_neighbours_Å": {"N98": "H100 1.01, H99 1.01, H101 1.01", "H99": "N98 1.01"}, "bader_charges_e": {"N98": -1.23, "H99": 0.41}, "homo_lumo_gap_eV": {"r²SCAN+rVV10": 6.21, "HSE06-D3(BJ)": 6.75}}, {"state": "the path's start", "is": "a minimum", "energy_eV": -1.41, "lengths_Å": {"Si74–F96": 3.65, "N98–H97": 1.45, "O63–H99": 3.35, "F96–H97": 1.04, "N98–H99": 1.02, "Si74–O63": 1.64}, "stiff_vibrations_per_cm": [1306, 1634, 1668, 1989, 3432, 3536, 3565], "bonded_neighbours_Å": {"O63": "Si48 1.63, Si74 1.64", "Si74": "F94 1.57, O77 1.61, O78 1.62, O63 1.64", "F96": "H97 1.04", "H97": "F96 1.04", "N98": "H101 1.01, H100 1.02, H99 1.02", "H99": "N98 1.02"}, "bader_charges_e": {"O63": -1.62, "Si74": 3.26, "F96": -0.82, "H97": 0.7, "N98": -1.25, "H99": 0.47, "sum over the atoms from the gas": 0.01}, "gap_eV": {"r²SCAN+rVV10": 6.41, "HSE06-D3(BJ)": 7.5}, "dipole_e_Å": -0.68}, {"state": "saddle 1", "is": "a saddle", "energy_eV": -0.95, "lengths_Å": {"Si74–F96": 2.33, "N98–H97": 1.42, "O63–H99": 3.11, "F96–H97": 1.04, "N98–H99": 1.01, "Si74–O63": 1.65}, "angles_deg": {"H97–F96–Si74": 120, "O63–Si74–F96": 79, "F96–H97–N98": 177, "H99–N98–H97": 112, "N98–H99–O63": 98, "Si74–O63–H99": 121}, "stiff_vibrations_per_cm": [1329, 1647, 1648, 2018, 3450, 3563, 3567], "bonded_neighbours_Å": {"O63": "Si48 1.62, Si74 1.65", "Si74": "F94 1.57, O77 1.61, O63 1.65, O78 1.66", "F96": "H97 1.04", "H97": "F96 1.04", "N98": "H99 1.01, H100 1.02, H101 1.02", "H99": "N98 1.01"}, "bader_charges_e": {"O63": -1.62, "Si74": 3.27, "F96": -0.81, "H97": 0.7, "N98": -1.26, "H99": 0.47}, "gap_eV": {"r²SCAN+rVV10": 6.12, "HSE06-D3(BJ)": 7.21}, "dipole_e_Å": -1.05}, {"state": "intermediate 1", "is": "a minimum", "energy_eV": -1.22, "lengths_Å": {"Si74–F96": 1.74, "N98–H97": 1.08, "O63–H99": 2.53, "F96–H97": 1.47, "N98–H99": 1.02, "Si74–O63": 1.7}}, {"state": "intermediate 2", "is": "a minimum", "energy_eV": -1.15, "lengths_Å": {"Si74–F96": 1.68, "N98–H97": 1.02, "O63–H99": 1.72, "F96–H97": 2.29, "N98–H99": 1.06, "Si74–O63": 1.74}}, {"state": "saddle 2", "is": "a saddle", "energy_eV": -0.99, "lengths_Å": {"Si74–F96": 1.61, "N98–H97": 1.02, "O63–H99": 1.4, "F96–H97": 2.5, "N98–H99": 1.14, "Si74–O63": 2.05}, "angles_deg": {"H97–F96–Si74": 131, "O63–Si74–F96": 79, "F96–H97–N98": 100, "H99–N98–H97": 107, "N98–H99–O63": 175, "Si74–O63–H99": 110}, "stiff_vibrations_per_cm": [1508, 1546, 1646, 1693, 1749, 3393, 3486, 3517], "bonded_neighbours_Å": {"O63": "Si48 1.60, Si74 2.05", "Si74": "F96 1.61, F94 1.62, O77 1.64, O78 1.65, O63 2.05", "F96": "Si74 1.61", "H97": "N98 1.02", "N98": "H101 1.02, H97 1.02, H100 1.02, H99 1.14", "H99": "N98 1.14"}, "bader_charges_e": {"O63": -1.54, "Si74": 3.28, "F96": -0.84, "H97": 0.52, "N98": -1.3, "H99": 0.6}, "gap_eV": {"r²SCAN+rVV10": 5.78, "HSE06-D3(BJ)": 6.91}, "dipole_e_Å": -1.08}, {"state": "the path's end", "is": "a minimum", "energy_eV": -2.07, "lengths_Å": {"Si74–F96": 1.57, "N98–H97": 1.02, "O63–H99": 1.03, "F96–H97": 4.53, "N98–H99": 1.57, "Si74–O63": 3.99}, "stiff_vibrations_per_cm": [1652, 1667, 2503, 3430, 3536, 3560], "bonded_neighbours_Å": {"O63": "H99 1.03, Si48 1.58", "Si74": "F96 1.57, F94 1.57, O78 1.60, O77 1.61", "F96": "Si74 1.57", "H97": "N98 1.02", "N98": "H101 1.01, H97 1.02, H100 1.02", "H99": "O63 1.03"}, "bader_charges_e": {"O63": -1.53, "Si74": 3.28, "F96": -0.83, "H97": 0.45, "N98": -1.25, "H99": 0.68}, "gap_eV": {"r²SCAN+rVV10": 5.88, "HSE06-D3(BJ)": 6.9}, "dipole_e_Å": -0.79}, {"state": "the surface after the step", "is": "a minimum", "lengths_Å": {"Si74–F96": 1.57, "O63–H99": 0.96, "Si74–O63": 4.03}, "stiff_vibrations_per_cm": [3862], "bonded_neighbours_Å": {"O63": "H99 0.96, Si48 1.61", "Si74": "F96 1.57, F94 1.57, O78 1.60, O77 1.61", "F96": "Si74 1.57", "H99": "O63 0.96"}, "bader_charges_e": {"O63": -1.46, "Si74": 3.28, "F96": -0.83, "H99": 0.67}, "gap_eV": {"r²SCAN+rVV10": 6.52, "HSE06-D3(BJ)": 7.66}, "band_edges_from_the_vacuum_eV": {"r²SCAN+rVV10": {"highest_filled": -8.89, "lowest_empty": -2.37}, "HSE06-D3(BJ)": {"highest_filled": -9.86, "lowest_empty": -2.2}}, "dipole_e_Å": -0.9}, {"state": "the leaving gas", "is": "a molecule of NH₃", "lengths_Å": {"N98–H97": 1.01}, "stiff_vibrations_per_cm": [1662, 1665, 3448, 3569, 3570], "bonded_neighbours_Å": {"H97": "N98 1.01", "N98": "H100 1.01, H97 1.01, H101 1.01"}, "bader_charges_e": {"H97": 0.42, "N98": -1.22}, "homo_lumo_gap_eV": {"r²SCAN+rVV10": 6.21, "HSE06-D3(BJ)": 6.76}}]}, "structures": {"about": "Positions in Å of the reacting groups and the atoms that hold them, with the vacuum along +z. The minima and saddles are r²SCAN+rVV10's. The slab is periodic in its plane, so two bonded atoms may be printed a cell apart.", "the path's start": "Si48 7.60 2.45 11.97; O63 7.15 2.85 13.49; Si74 7.41 1.90 14.80; O77 6.22 0.83 14.90; O78 8.78 1.04 14.84; F94 7.32 2.84 16.04; F96 4.67 1.78 12.39; H97 4.55 2.71 12.84; N98 4.45 4.02 13.44; H99 4.51 4.76 12.74; H100 5.21 4.17 14.10; H101 3.57 4.15 13.93", "saddle 1": "Si48 7.62 2.44 11.99; O63 7.08 2.79 13.47; Si74 7.29 1.94 14.86; O77 6.20 0.76 15.03; O78 8.65 1.00 14.70; F94 7.63 2.80 16.12; F96 5.30 3.05 15.32; H97 5.08 3.94 14.83; N98 4.71 5.14 14.17; H99 5.35 5.37 13.41; H100 4.72 5.93 14.82; H101 3.78 5.06 13.78", "saddle 2": "Si48 7.60 2.43 12.03; O63 6.94 2.82 13.42; Si74 7.29 1.93 15.24; O77 6.04 0.94 14.90; O78 8.67 1.27 14.61; F94 7.63 1.49 16.76; F96 6.78 3.38 15.70; H97 5.35 5.07 14.53; N98 5.07 4.52 13.72; H99 5.90 3.75 13.53; H100 4.93 5.15 12.92; H101 4.19 4.05 13.92", "the path's end": "Si48 7.49 2.59 12.01; O63 6.81 3.26 13.28; Si74 8.09 0.74 16.10; O77 6.97 0.30 15.03; O78 9.55 0.29 15.64; F94 7.78 0.07 17.49; F96 8.02 2.29 16.29; H97 5.00 5.22 14.59; N98 4.74 4.75 13.73; H99 5.95 3.82 13.36; H100 4.54 5.47 13.04; H101 3.87 4.25 13.90"}, "notes_on_the_results": {"doubts": ["This is one patch of 1.5 nm² of one glass, whose sites differ from each other and from other patches'. It has strained small rings, and hollows about 5 Å deep. Its highest filled level lies at its back."]}, "run_times": ["search for the lowest product with the learned potential PET-MAD and D3(BJ), 2 runs (97 to 101 atoms): 341 to 467 s each on 16 vCPUs (AMD EPYC).", "search for the step's paths with the learned potential PET-MAD and D3(BJ) (101 atoms): 5,456 s on 16 vCPUs (AMD EPYC).", "starts for a second search with the learned potential PET-MAD and D3(BJ) (101 atoms): 476 s on 8 vCPUs (AMD EPYC).", "searches for saddles and their ends with a learned potential, and not DFT (101 atoms): 201 s on one shared H100.", "single points on a second search's paths with the learned potential PET-MAD and D3(BJ) (101 atoms): 142 s on 4 vCPUs (AMD EPYC).", "first guesses at the step's saddles with the learned potential PET-MAD and D3(BJ) (97 atoms): 384 s on 16 vCPUs (AMD EPYC).", "relaxations with a learned potential, and not DFT (97 atoms): 49 s on one shared H100.", "checks of the proposed structures with the learned potential PET-MAD and D3(BJ) (97 atoms): 27 s on 8 vCPUs (Intel Xeon).", "search for adsorbed complexes with the learned potential PET-MAD and D3(BJ), 2 runs (101 atoms): 582 to 707 s each on 16 vCPUs (AMD EPYC).", "single points of a molecule or a capped cluster in HSE06-D3(BJ), ωB97M-V, r²SCAN+rVV10, in a triple-zeta basis, in PySCF, 9 runs (2 to 17 atoms): 10 to 131 s each on 8 vCPUs (AMD EPYC, Intel Xeon).", "CCSD(T) of a molecule or a capped cluster in a triple-zeta basis, with MP2 in a quadruple-zeta one, in PySCF, 4 runs (2 to 11 atoms): 9 to 88 s each on 8 vCPUs (AMD EPYC, Intel Xeon).", "CCSD(T) of a molecule or a capped cluster in a triple-zeta basis, with MP2 in a quadruple-zeta one, in PySCF, 5 runs (13 to 17 atoms): 181 to 521 s each on 16 vCPUs (AMD EPYC)."]}